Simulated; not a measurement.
{"material": "amorphous Ti₀.₈La₀.₂O₁.₉ on monolayer MoS₂", "family": "amorphous insulators on monolayer channels", "design": {"channel": "MoS2", "host": "Ti", "guest": "La", "share": 0.2, "nitrogen": 0}, "what": "one cell of amorphous Ti₀.₈La₀.₂O₁.₉", "formula": "La8Ti32O76", "method": "Quenched from the melt with the learned potential PET-MAD, which also gave the vibrations, and relaxed with its cell in r²SCAN (our DFT code). The gap with vibrations is from one snapshot, so its difference from the gap at rest is noisy. A gap is at Γ. It passes over one filled level for every 20 anions, and up to as many empty ones that are spread over fewer than ten atoms. Our DFT code is version 0.2.0, and VASP is version 6.6.1, in our patched build r10. PET-MAD gives forces in two ways, as the gradient of its energy and by a quicker direct prediction, which needn't agree with it. This cell was quenched with the gradient, and the glasses in the method's own check against measurements with the direct forces. The optical permittivity is from r²SCAN in VASP.", "check_against_measurements": {"summary": "This method failed its check, against 20 barriers for holes by photoemission on MoS₂ and WS₂ of one or more layers. A change of insulator was 1.31 eV off (root mean square), where 0.5 was allowed and predicting no change gives 1.28. The values were 1.0 eV off, and the worst, one each of TiO₂ and ZnO, 2.5 eV. Three changes of channel on silica were 0.95 eV off, against 0.57. Six conduction edges by internal photoemission were from 0.4 eV too low to 1.4 eV too high. These figures are from before hydrogen was tethered to the anions in the melt. The channel's gap, which the barrier for electrons subtracts, is unchecked, as are the density, the permittivity and the bonds.", "properties": {}}, "caveats": ["By our own rule, a cell is partly crystallised if its cations' strongest Bragg peak is over half a perfect crystal's. Glassy ones have 0.15 to 0.4 of it, and some lie between.", "The hybrid's gaps of these glasses can miss those of real films by about 2 eV either way. Silica's is 9.9 eV against a measured 8.9 (Afanas'ev and Stesmans, 2000)."], "quench_ps": 14.4, "partly_crystallised": false, "density_g_cm3": 4.112, "optical_permittivity_zz": 4.639, "gap_ev": {"r2scan": 3.36, "hse06": 4.529, "dielectric_dependent_pbe0": 4.973, "dielectric_dependent_pbe0_with_vibrations": 4.725}, "cations": {"La": {"anions_around": 8.5, "median_bond_angstrom": 2.556}, "Ti": {"anions_around": 5.281, "median_bond_angstrom": 1.904}}, "largest_force_left_ev_angstrom": 0.032, "structure_from_learned_potential": {"lattice_angstrom": [[11.659, 0.0, 0.0], [0.0, 11.659, 0.0], [0.0, 0.0, 11.659]], "sites_fractional": [["O", 0.757, 0.0561, 0.8189], ["La", 0.108, 0.7874, 0.219], ["O", 0.2189, 0.9862, 0.5531], ["O", 0.3322, 0.3105, 0.5876], ["Ti", 0.9382, 0.6409, 0.4566], ["O", 0.981, 0.1755, 0.4202], ["Ti", 0.6948, 0.66, 0.8653], ["O", 0.103, 0.5496, 0.4729], ["Ti", 0.3414, 0.4049, 0.7344], ["O", 0.485, 0.9746, 0.8238], ["O", 0.9817, 0.5789, 0.2681], ["Ti", 0.8177, 0.7344, 0.1131], ["O", 0.6501, 0.3476, 0.8408], ["Ti", 0.5545, 0.1193, 0.5305], ["O", 0.9255, 0.8459, 0.1736], ["O", 0.4203, 0.8397, 0.5157], ["Ti", 0.9506, 0.7738, 0.7343], ["Ti", 0.1766, 0.8587, 0.9265], ["O", 0.8129, 0.9878, 0.0327], ["Ti", 0.3951, 0.6519, 0.8488], ["O", 0.787, 0.6843, 0.4726], ["O", 0.0394, 0.4007, 0.6515], ["O", 0.7656, 0.6161, 0.2019], ["O", 0.0596, 0.6046, 0.7998], ["O", 0.8704, 0.4776, 0.4138], ["Ti", 0.754, 0.3794, 0.4541], ["O", 0.7103, 0.7555, 0.0027], ["O", 0.7925, 0.3661, 0.6185], ["Ti", 0.1111, 0.5058, 0.3201], ["O", 0.5922, 0.1349, 0.981], ["O", 0.3395, 0.4057, 0.1136], ["Ti", 0.0912, 0.5445, 0.6514], ["O", 0.2544, 0.8076, 0.3767], ["O", 0.1162, 0.2113, 0.928], ["O", 0.1281, 0.3641, 0.2734], ["O", 0.8605, 0.3167, 0.25], ["O", 0.244, 0.5151, 0.6641], ["Ti", 0.8201, 0.9688, 0.1906], ["Ti", 0.2894, 0.0323, 0.1251], ["O", 0.2315, 0.9929, 0.8593], ["O", 0.3412, 0.0189, 0.268], ["Ti", 0.0971, 0.1125, 0.3244], ["Ti", 0.231, 0.1575, 0.8546], ["O", 0.891, 0.4437, 0.0797], ["La", 0.3332, 0.2784, 0.2832], ["La", 0.3415, 0.6511, 0.512], ["Ti", 0.1496, 0.8614, 0.4821], ["O", 0.9253, 0.663, 0.0248], ["O", 0.627, 0.4553, 0.5087], ["O", 0.149, 0.7117, 0.0258], ["O", 0.4094, 0.6831, 0.6976], ["La", 0.3588, 0.8942, 0.6959], ["O", 0.8471, 0.2308, 0.9849], ["O", 0.1844, 0.7608, 0.5942], ["Ti", 0.6656, 0.2704, 0.2142], ["La", 0.0267, 0.2768, 0.0921], ["O", 0.216, 0.1778, 0.4222], ["O", 0.9661, 0.112, 0.2123], ["O", 0.2904, 0.7759, 0.8598], ["O", 0.6747, 0.5632, 0.7152], ["La", 0.5277, 0.7519, 0.1071], ["Ti", 0.7903, 0.3923, 0.9676], ["O", 0.1896, 0.1535, 0.1837], ["Ti", 0.4719, 0.0361, 0.9566], ["Ti", 0.918, 0.3188, 0.7048], ["O", 0.6424, 0.784, 0.6164], ["O", 0.1835, 0.9254, 0.0828], ["O", 0.3489, 0.1357, 0.0019], ["O", 0.9655, 0.6541, 0.6128], ["O", 0.4941, 0.8216, 0.2943], ["O", 0.6824, 0.4298, 0.3], ["O", 0.1309, 0.4864, 0.0222], ["O", 0.8897, 0.3877, 0.8381], ["Ti", 0.2678, 0.1445, 0.5696], ["Ti", 0.8602, 0.1638, 0.3288], ["O", 0.4786, 0.2304, 0.4302], ["O", 0.9032, 0.904, 0.6603], ["O", 0.6743, 0.3496, 0.0762], ["O", 0.5855, 0.2623, 0.6149], ["O", 0.723, 0.2333, 0.4018], ["Ti", 0.7516, 0.1096, 0.9677], ["O", 0.4822, 0.4418, 0.6749], ["Ti", 0.6618, 0.6473, 0.5735], ["La", 0.4852, 0.3286, 0.9921], ["O", 0.3682, 0.6416, 0.0322], ["Ti", 0.0538, 0.6089, 0.9589], ["O", 0.418, 0.0864, 0.6041], ["Ti", 0.8161, 0.0385, 0.6803], ["O", 0.7133, 0.8562, 0.2074], ["O", 0.5337, 0.0119, 0.4144], ["O", 0.4266, 0.9352, 0.0662], ["O", 0.3451, 0.2773, 0.8273], ["Ti", 0.2696, 0.5408, 0.0922], ["O", 0.1897, 0.1649, 0.6992], ["O", 0.0455, 0.8337, 0.848], ["Ti", 0.8447, 0.4801, 0.2359], ["O", 0.2214, 0.5895, 0.2417], ["O", 0.5524, 0.6506, 0.4501], ["O", 0.9086, 0.1646, 0.6802], ["O", 0.6928, 0.0421, 0.5778], ["Ti", 0.5548, 0.5289, 0.3455], ["O", 0.8157, 0.007, 0.3506], ["O", 0.5092, 0.5841, 0.218], ["La", 0.6792, 0.8742, 0.4242], ["O", 0.5394, 0.6943, 0.888], ["O", 0.0978, 0.9649, 0.3479], ["Ti", 0.4067, 0.9092, 0.3745], ["O", 0.7213, 0.5355, 0.9432], ["O", 0.3715, 0.4942, 0.8655], ["O", 0.5142, 0.2574, 0.1935], ["Ti", 0.6441, 0.3979, 0.7004], ["O", 0.0159, 0.7681, 0.4157], ["O", 0.4216, 0.4548, 0.4048], ["Ti", 0.4726, 0.3518, 0.527], ["O", 0.7331, 0.1324, 0.1863], ["O", 0.8241, 0.729, 0.7993]]}, "structure_after_r2scan": {"lattice_angstrom": [[11.543, -0.493, 0.015], [-0.493, 11.837, -0.091], [0.015, -0.091, 11.426]], "sites_fractional": [["O", 0.7569, 0.0426, 0.8281], ["La", 0.0887, 0.7887, 0.201], ["O", 0.2739, 0.9894, 0.5057], ["O", 0.3213, 0.3265, 0.5872], ["Ti", 0.9503, 0.6315, 0.4633], ["O", 0.9657, 0.1738, 0.4192], ["Ti", 0.7139, 0.6572, 0.8714], ["O", 0.1074, 0.5466, 0.4845], ["Ti", 0.3332, 0.4121, 0.7352], ["O", 0.5068, 0.9297, 0.8407], ["O", 0.9861, 0.5668, 0.2843], ["Ti", 0.8065, 0.7224, 0.1503], ["O", 0.6526, 0.3524, 0.8445], ["Ti", 0.566, 0.1323, 0.5287], ["O", 0.9123, 0.8612, 0.1702], ["O", 0.4406, 0.8398, 0.4933], ["Ti", 0.9533, 0.7911, 0.7215], ["Ti", 0.1924, 0.8447, 0.9167], ["O", 0.7278, 0.9633, 0.0472], ["Ti", 0.4087, 0.6534, 0.8303], ["O", 0.8052, 0.6748, 0.4894], ["O", 0.0494, 0.3942, 0.6604], ["O", 0.7539, 0.5956, 0.2432], ["O", 0.0481, 0.5756, 0.8257], ["O", 0.8646, 0.4638, 0.4241], ["Ti", 0.7356, 0.3731, 0.4697], ["O", 0.7175, 0.7245, 0.0257], ["O", 0.8003, 0.3807, 0.6349], ["Ti", 0.1163, 0.4999, 0.3283], ["O", 0.5672, 0.1391, 0.9561], ["O", 0.3507, 0.4116, 0.1146], ["Ti", 0.093, 0.5429, 0.6713], ["O", 0.2538, 0.8152, 0.3517], ["O", 0.1015, 0.1745, 0.9182], ["O", 0.1232, 0.3608, 0.2756], ["O", 0.8533, 0.3087, 0.248], ["O", 0.2472, 0.5317, 0.6827], ["Ti", 0.8026, 0.9652, 0.1905], ["Ti", 0.2738, 0.0471, 0.1175], ["O", 0.2829, 0.9936, 0.8525], ["O", 0.3365, 0.0436, 0.2606], ["Ti", 0.0813, 0.1117, 0.3273], ["Ti", 0.2281, 0.1485, 0.8473], ["O", 0.904, 0.4427, 0.0817], ["La", 0.3247, 0.2841, 0.2826], ["La", 0.349, 0.6606, 0.4795], ["Ti", 0.1634, 0.8666, 0.4665], ["O", 0.9378, 0.6636, 0.0857], ["O", 0.6332, 0.4771, 0.5158], ["O", 0.1377, 0.7168, 0.0061], ["O", 0.432, 0.6807, 0.6772], ["La", 0.3811, 0.8942, 0.6784], ["O", 0.8237, 0.2178, 0.995], ["O", 0.2099, 0.7789, 0.5812], ["Ti", 0.6504, 0.2626, 0.2161], ["La", 0.015, 0.2637, 0.0818], ["O", 0.2034, 0.1773, 0.4226], ["O", 0.9394, 0.1015, 0.2067], ["O", 0.3036, 0.7703, 0.8436], ["O", 0.6837, 0.5721, 0.7201], ["La", 0.5301, 0.7868, 0.0857], ["Ti", 0.7905, 0.3861, 0.969], ["O", 0.1678, 0.1528, 0.182], ["Ti", 0.4419, 0.0243, 0.931], ["Ti", 0.9189, 0.3154, 0.7111], ["O", 0.66, 0.7896, 0.6192], ["O", 0.1726, 0.9286, 0.0667], ["O", 0.334, 0.149, 0.0017], ["O", 0.9855, 0.6596, 0.6265], ["O", 0.4783, 0.8508, 0.2707], ["O", 0.674, 0.4091, 0.3089], ["O", 0.1395, 0.4952, 0.0465], ["O", 0.9124, 0.3609, 0.8588], ["Ti", 0.2948, 0.1506, 0.5545], ["Ti", 0.8413, 0.161, 0.3286], ["O", 0.4429, 0.2282, 0.4455], ["O", 0.9031, 0.9132, 0.6517], ["O", 0.6736, 0.3551, 0.0821], ["O", 0.6045, 0.288, 0.5886], ["O", 0.7048, 0.2235, 0.4042], ["Ti", 0.7173, 0.0987, 0.9745], ["O", 0.4869, 0.4336, 0.6818], ["Ti", 0.6685, 0.6521, 0.5751], ["La", 0.4785, 0.3236, 0.9867], ["O", 0.366, 0.6569, 0.0329], ["Ti", 0.0363, 0.5867, 0.9845], ["O", 0.4423, 0.1004, 0.6268], ["Ti", 0.8101, 0.0345, 0.6841], ["O", 0.708, 0.8271, 0.2296], ["O", 0.5276, 0.0316, 0.4096], ["O", 0.4058, 0.9477, 0.0602], ["O", 0.3191, 0.2879, 0.8296], ["Ti", 0.2883, 0.5445, 0.1073], ["O", 0.2075, 0.1351, 0.683], ["O", 0.0747, 0.8454, 0.8143], ["Ti", 0.8442, 0.4645, 0.246], ["O", 0.2413, 0.5857, 0.2637], ["O", 0.5717, 0.6636, 0.435], ["O", 0.9016, 0.1649, 0.6755], ["O", 0.6836, 0.0465, 0.5855], ["Ti", 0.5859, 0.5491, 0.3214], ["O", 0.7867, 0.008, 0.349], ["O", 0.5171, 0.6001, 0.206], ["La", 0.6458, 0.8731, 0.4293], ["O", 0.5559, 0.6881, 0.8835], ["O", 0.0859, 0.9664, 0.3508], ["Ti", 0.3959, 0.9339, 0.3598], ["O", 0.7693, 0.5337, 0.9283], ["O", 0.3869, 0.4997, 0.865], ["O", 0.499, 0.2486, 0.1872], ["Ti", 0.6498, 0.4125, 0.7052], ["O", 0.0267, 0.7594, 0.4115], ["O", 0.4397, 0.4579, 0.3965], ["Ti", 0.471, 0.3668, 0.5228], ["O", 0.7098, 0.1296, 0.1838], ["O", 0.8382, 0.7468, 0.8161]]}, "run_times": ["r²SCAN and HSE06 on the channel in our DFT code, 2 runs (3 to 12 atoms): 8 to 30 s each on 16 vCPUs (AMD EPYC, Intel Xeon).", "melt and quench of the film with PET-MAD, 16 runs (128 atoms): 2,041 to 2,748 s each on 4 vCPUs (AMD EPYC).", "relaxation of the sheet on the film with PET-MAD and D3, 16 runs (164 atoms): 357 to 690 s each on 4 vCPUs (AMD EPYC).", "r²SCAN+rVV10 relaxation of the stack in our DFT code, 15 runs (164 atoms): 71 to 168 s each on 16 vCPUs (AMD EPYC, Intel Xeon).", "melt, quench and vibrations of the glass with PET-MAD, on its energy's gradient, 6 runs (116 atoms): 4,289 to 5,906 s each on 4 vCPUs (AMD EPYC).", "r²SCAN relaxation of the glass in our DFT code, 6 runs (116 atoms): 348 to 1,208 s each on 16 vCPUs (AMD EPYC, Intel Xeon).", "levels of the glass in our DFT code, once with HSE06 and twice with dielectric-dependent PBE0, 6 runs (116 atoms): 371 to 544 s each on 16 vCPUs (AMD EPYC).", "r²SCAN+rVV10 relaxation of the stack in our DFT code, with no result as it stopped with an error, 2 runs: 251 to 254 s each on 16 vCPUs (AMD EPYC)."]}